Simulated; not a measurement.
{"formula": "Rb4SnO3", "space_group": "Cc", "property": "Bader charges", "method": {"name": "r²SCAN+rVV10, with Bader's analysis of the density", "program": "our DFT code", "known_error": "In our tests on over 100 crystals, our DFT code's and VASP's mean charges of an element differed by 0.01 e in the median, and by about 0.3 e at most, in perchlorates, where our DFT code's match a calculation with all the electrons."}, "notes": ["A Bader charge is not an oxidation state: in a salt it's usually smaller, and in an alloy it also counts how the atoms share the space.", "Our own script averages the atoms' charges, and gives any maximum of the density on a bond between two like atoms of a non-metal or metalloid to those atoms.", "The values leave out spin–orbit coupling.", "The remaining notes are on the crystal's structure and ground state.", "The gap in r²SCAN+rVV10 is typically 20 to 30% too narrow, by our tests."], "caution": "The crystal's structure or ground state is in some doubt; see the notes after the results.", "structure": {"cell": {"a": 6.599, "b": 19.239, "c": 6.897, "beta": 114.52}, "sites": [["Rb", "4a", 0, 0.028, 0], ["Rb", "4a", 0.0006, 0.45, 0.0177], ["Rb", "4a", 0.0663, 0.2116, 0.1583], ["Rb", "4a", 0.4487, 0.3411, 0.0874], ["Sn", "4a", 0.0281, 0.3625, 0.5004], ["O", "4a", 0.205, 0.3422, 0.3225], ["O", "4a", 0.252, 0.4259, 0.7238], ["O", "4a", 0.294, 0.0702, 0.8066]], "relaxed_in": "r²SCAN+rVV10", "starting_structure": "a calculated one from the Alexandria database"}, "values": {"mean_charges_e": {"Rb": 0.79, "Sn": 1.06, "O": -1.4}, "mean_basin_volumes_Å3": {"Rb": 27.6, "Sn": 32.8, "O": 18.6}}, "ground_state": {"method": "r²SCAN+rVV10", "program": "our DFT code", "energy_above_hull_meV_per_atom": 9, "magnetic_order": "none"}, "notes_on_the_results": {"notes": ["The remaining notes are on the crystal's structure and ground state.", "The crystal's relaxation moved far from the starting structure.", "The crystal lies 9 meV per atom above another structure of this formula, one from the Materials Project in space group Pbca."]}, "run_times": {"this_property": ["Our DFT code, r²SCAN+rVV10 single point with Bader charges (16 atoms, 100 k-points): 38 s on 16 vCPUs (Intel Xeon)."]}}